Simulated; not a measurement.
{"formula": "BaSc2Si3O10", "space_group": "P2_1/m", "property": "point defect", "of": {"defect": "Si vacancy", "site": ["Si", "2e", 0.427, 0.25, 0.0121]}, "method": {"name": "r²SCAN supercell at one k-point, searched from several starting structures in PBEsol, corrected for its size, and set against HSE06's band edges", "program": "VASP 6.6.1, with our DFT code for the band edges and the permittivity, and pydefect 0.10.1 for the correction"}, "notes": ["Only the nearest neighbours are listed, so longer bonds may be left out.", "The remaining notes are on the crystal's structure and ground state.", "The gap in r²SCAN is typically 20 to 30% too narrow, by our tests."], "caution": "Some of these results are doubtful; see the notes after them.", "structure": {"cell": {"a": 5.281, "b": 11.948, "c": 6.602, "beta": 107.19}, "sites": [["Ba", "2e", 0.2396, 0.25, 0.4758], ["Sc", "4f", 0.1518, 0.6018, 0.1777], ["Si", "2e", 0.427, 0.25, 0.0121], ["Si", "4f", 0.3028, 0.5537, 0.7104], ["O", "2e", 0.1238, 0.25, 0.8614], ["O", "2e", 0.6539, 0.25, 0.8928], ["O", "4f", 0.102, 0.5424, 0.8577], ["O", "4f", 0.1482, 0.6116, 0.4865], ["O", "4f", 0.4566, 0.0608, 0.6989], ["O", "4f", 0.4587, 0.1424, 0.1686]], "relaxed_in": "r²SCAN", "starting_structure": "a measured one from the Crystallography Open Database"}, "values": {"stable_charges": null, "transition_levels": null, "formation_energy_with_fermi_level_at_valence_band_top_eV": null, "formation_energy_with_fermi_level_in_mid_gap_eV": null}, "ground_state": {"method": "r²SCAN", "program": "our DFT code", "energy_above_hull_meV_per_atom": 0, "magnetic_order": "none"}, "notes_on_the_results": {"notes": ["Charges from +4 to −4 were calculated, in a supercell of 96 atoms whose images lie 9.6 Å apart. There, at one mean-value k-point, away from Γ, VASP relaxed 74 defect structures with PBEsol, and then, with r²SCAN, the best at each charge that the defect held. A relaxation stops, often at its first step in the second functional, once it is predicted to gain under 4 meV more in the first or 8 meV in the second, and that gain is counted. One that runs out of steps may have up to 50 meV left. The size correction (after Kumagai and Oba) uses a static permittivity of 9.6 to 10.5 by axis. Of two sites it is on the one that is lowest at a charge of −4, by 0.47 eV in PBEsol. Its other charges were started only there, and on another site its levels may differ.", "The band edges are HSE06's, by our DFT code, 6.8 eV apart. Aligned by the mean electrostatic potential, HSE06's valence-band top lies 0.78 eV below r²SCAN's, and its conduction-band bottom 0.59 eV above r²SCAN's, whose gap is 5.46 eV with the supercell's settings. Unless it is said below, a deep level stays put while those edges move, so its depth changes by that edge's shift.", "The defect's levels aren't settled, since at a charge of +4 and 0 a run didn't finish or didn't settle.", "The study goes on without counting those runs of the defect, so none of the numbers below is settled. That leaves no calculated state at a charge of +4, though one there may be stable. It may lie far lower, so any formation energy below may be far too high, and any charge beyond those that were calculated is a guess. As the Fermi level rises through the gap, the defect's charge goes from +3 to +2, then 0, then −2, then −4. (+3/+2) lies 1.14 eV above the valence-band top and 5.69 eV below the conduction-band bottom. (+2/0) lies 1.97 eV above the valence-band top and 4.87 eV below the conduction-band bottom. It takes more than one electron at once (negative U), and there the charge +1 lies 0.33 eV higher. (0/−2) lies 2.59 eV above the valence-band top and 4.24 eV below the conduction-band bottom. It takes more than one electron at once (negative U), and there the charge −1 lies 0.31 eV higher. (−2/−4) lies 3.05 eV above the valence-band top and 3.79 eV below the conduction-band bottom. It takes more than one electron at once (negative U), and there the charge −3 lies 0.25 eV higher.", "At a charge of −4, its 4 nearest O (at first 1.62 Å away) move by 0.2 to 0.7 Å outwards. At a charge of −2, one O atom nearby moves 1.4 Å, and then has 1 O at 1.46 Å and 1 Si at 1.72 Å, while 2 other O atoms move 0.8 to 0.9 Å. At a charge of 0, one O atom nearby moves 1.6 Å, and then has 2 O at 1.43 to 1.48 Å. At a charge of +2, one O atom nearby moves 2.8 Å, into the empty site, and then has 1 O at 1.45 Å, while 3 other O atoms move 1.5 to 2.6 Å, and 4 atoms have between them formed 3 O–O bonds of 1.42 to 1.45 Å. At a charge of +3, with one unpaired electron and 76% of the atoms' spin on two O, one O atom nearby moves 2.7 Å, into the empty site, and then has 1 O at 1.32 Å, while 2 other O atoms move 1.6 to 2.5 Å, and 4 atoms have between them formed 2 O–O bonds of 1.26 to 1.32 Å.", "Formation energy, not settled: 3.36 eV with the Fermi level in mid-gap (0.66 eV at the valence-band top and −10.31 eV at the conduction-band bottom), under the conditions of growth that favour the defect most, with a chemical potential, counted from the element at 0 K, of −7.19 eV for Si, in equilibrium with O₂ gas at 1000 K and 1 bar, solid BaSiO₃ from the Materials Project and solid Sc₂O₃ from the Materials Project. Under the conditions that favour it least, it costs 7.19 eV more. Where the energy is below zero, the defect would form until it had moved the Fermi level.", "At a charge of −2 the defect can capture an electron from the conduction-band bottom, which frees 3.54 eV. Its luminescence isn't settled, since its levels aren't, so these numbers are only for information. The atoms then rearrange, by 12.5 amu^½ Å in mass-weighted distance, and give 3.42 eV to phonons, so the emission peaks at 0.11 eV. Of that relaxation, 0.28 eV is the correction for the cell's size, mostly for the ions' polarisation beyond it. The motion and its forces are only those within the cell. An atom moves by 1.5 Å or more, so that distance is too long if a like site lies nearer. By the forces that set off that motion, the phonons' mean energy is 55 meV, and so the Huang–Rhys factor is 62. That makes the band 1.02 eV wide at half its height in the cold, and 1.15 eV at 300 K. The two states' parabolas cross 0.00 eV up, which is the classical barrier to capture without light. Any error in HSE06's gap passes into these energies. This capture is at the level (−2/−3), 3.30 eV above the valence-band top and 3.54 eV below the conduction-band bottom. That isn't among the levels above, since the state at a charge of −3 misses being stable by 0.25 eV where it comes nearest. In that state, with one unpaired electron and 74% of the atoms' spin on one O, its 4 nearest O (at first 1.62 Å away) move by 0.2 to 0.6 Å outwards.", "At a charge of 0 at least one starting structure didn't settle, or rearranged the whole cell, and is left out. At a charge of −2 or above, the vacancy's holes can bond the anions around it in many ways. So further starting structures brought those anions together, or moved one towards the empty site. The most promising new structures, if any, were also relaxed in r²SCAN, and count where it finds them clearly lower. A still lower one isn't ruled out."], "on_the_method": {"known_error": "This sort of defect wasn't checked systematically, but donors' levels deeper than 0.1 eV were 0.4 eV from measured ones on average, and anion vacancies' 0.6 eV; formation energies were 0.5 eV off for Schottky and Frenkel pairs, nearly all in halides, and a like calculation of neutral oxygen vacancies was 0.8 eV off."}}, "run_times": {"this_property": ["Our DFT code, r²SCAN single point (32 atoms, 24 k-points): 22 s on 4 vCPUs (AMD EPYC).", "Our DFT code, HSE06 single point with band energies (32 atoms, 12 k-points, bands at 3 k-points): 1.8 min on 16 vCPUs (AMD EPYC).", "Our DFT code, r²SCAN single point with band energies (32 atoms, 48 k-points, bands at 4 k-points): 25 s on 16 vCPUs (AMD EPYC).", "Our DFT code, r²SCAN DFPT Γ-point phonons, permittivity and Born charges with their ground state (32 atoms, 24 k-points, further k-points of its own for the field's response): 81 s on 16 vCPUs (AMD EPYC).", "pydefect, finite-size charge corrections, 71 runs: 2 to 5 s each on 4 vCPUs, summing to 2.7 min.", "Its runs, timed or not, include those on the perfect crystal, and any on an element, but not those behind its hull of competing phases."]}}